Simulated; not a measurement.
{"formula": "Zr6PdBi2", "space_group": "P-62m", "property": "plasma frequency and Fermi velocity", "method": {"name": "r²SCAN", "program": "The DFT code and BoltzTraP2 26.3.1", "known_error": "In our tests on 28 metals, its plasma frequencies missed the measured ones by 13% in the median and were mostly too high, most of all in the magnets Fe and FeSn, at 1.7 and 2.6 times the measured."}, "notes": ["BoltzTraP2 interpolated the bands from 120 irreducible k-points. The sums over the Fermi surface are at 300 K, without spin–orbit coupling. The plasma frequency is Drude's, unscreened. All electrons are taken to have one mean free path λ, which isn't calculated. Correlations that make electrons heavier are left out."], "structure": {"cell": {"a": 7.961, "c": 3.73}, "sites": [["Zr", "3f", 0.4007, 0, 0], ["Zr", "3g", 0.7534, 0, 0.5], ["Pd", "1a", 0, 0, 0], ["Bi", "2d", "1/3", "2/3", 0.5]], "relaxed_in": "r²SCAN", "starting_structure": "a calculated one, made by putting other elements into a structure from the Materials Project or the Crystallography Open Database and relaxing it with the learned potential PET-OMat"}, "values": {"plasma_frequency_eV": 3.14, "rms_fermi_velocity_1e5_m_per_s": 3.63, "resistivity_times_mean_free_path_1e-16_ohm_m2": 18.6, "lowest_plasma_frequency_eV": 1.65, "highest_plasma_frequency_eV": 4.92, "resistivity_times_mean_free_path_along_best_axis_1e-16_ohm_m2": 7.74, "resistivity_times_mean_free_path_along_worst_axis_1e-16_ohm_m2": 62.2}, "ground_state": {"method": "r²SCAN", "program": "dft", "energy_above_hull_meV_per_atom": 0, "magnetic_order": "none"}, "notes_on_the_results": {"notes": ["The plasma frequency is 1.65 eV in the ab plane and 4.92 along c, with a root mean square of 3.14. On their own k-mesh, these sums have 0.65 states per eV and atom at the Fermi level.", "The resistivity times λ is 62.2 × 10⁻¹⁶ Ω m² in the ab plane and 7.74 along c, with a harmonic mean of 18.6."]}, "run_times": {"this_property": ["r²SCAN single point with band energies (9 atoms, 275 k-points, bands at 49 k-points): 28 s on 4 vCPUs (AMD EPYC).", "r²SCAN single point with band energies, 2 runs (9 atoms, 275 k-points): 13 s (bands at 120 k-points) and 23 s (bands at 320 k-points) on 16 vCPUs (AMD EPYC).", "BoltzTraP2, band interpolation and Boltzmann transport, 2 runs (9 atoms): 3 s (8 bands, 49 irreducible k-points) and 3 s (9 bands, 120 irreducible k-points) on 4 vCPUs (AMD EPYC).", "Together these used 12 vCPU-minutes."]}}